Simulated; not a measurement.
{"formula": "Cd2Ru(CN)6", "space_group": "P-31m", "property": "Mössbauer parameters", "of": {"nucleus": "99Ru"}, "method": {"name": "r²SCAN", "program": "dft", "known_error": "In our tests its isomer shifts missed 11 measured ones by 0.06 mm/s on average, of a range of 1.9."}, "notes": ["The parameters are for atoms at rest. Velocities are for the γ ray of 89.4 keV. The coupling is eQVzz, for the excited level's tabulated quadrupole moment Q of +231 mb (Stone, IAEA, INDC(NDS)-0833, 2021).", "The isomer shift is against Ru metal, from the density at the nucleus by a straight line that is fitted to the measured shifts of 11 sites. Four of those are complex ions, which we calculated in salts of our own choice. We haven't compared this nucleus's calculated couplings with measured ones.", "The remaining notes are on the crystal's structure and ground state.", "The gap in r²SCAN is typically 20 to 30% too narrow, by our tests."], "values": {"sites": {"Ru": {"isomer_shift_mm_per_s": 0.01, "quadrupole_coupling_mm_per_s": -0.19, "Vzz_1e21_V_per_m2": -2.51, "asymmetry": 0, "Vzz_axis": "along c"}}}, "structure": {"cell": {"a": 6.355, "c": 6.623}, "sites": [["Cd", "2c", "1/3", "2/3", 0], ["Ru", "1b", 0, 0, 0.5], ["C", "6k", 0.2494, 0, 0.3155], ["N", "6k", 0.3846, 0, 0.1949]], "relaxed_in": "r²SCAN", "starting_structure": "a calculated one from the Open Quantum Materials Database"}, "ground_state": {"method": "r²SCAN", "program": "dft", "energy_above_hull_meV_per_atom": 133, "magnetic_order": "none"}, "notes_on_the_results": {"notes": ["By Löwdin's projections, Ru's d orbitals hold 6.99 electrons, and dxy + dx²−y² − (dxz + dyz)/2 − dz² is +0.01, with z along the axis of Vzz. These counts move charge from anions to cations, so they compare only between sites with like neighbours, and to about 0.03 electron. A positive imbalance makes Vzz more positive, but uneven p orbitals, which aren't counted, often outweigh it."]}, "run_times": {"this_property": ["r²SCAN single point with electric field gradients (15 atoms, 192 k-points): 13 s on 4 vCPUs (AMD EPYC).", "r²SCAN single point (15 atoms, 192 k-points): 19 s on 4 vCPUs (AMD EPYC).", "Together these used 2.1 vCPU-minutes."]}}